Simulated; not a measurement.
{"formula": "Ba2MgSeO6", "space_group": "Fm-3m", "property": "effective masses", "method": {"name": "r²SCAN without spin–orbit coupling or phonons, as the bare bands' conductivity masses, averaged over each edge's carriers at 300 K", "program": "The DFT code and BoltzTraP2 26.3.1"}, "notes": ["The distance to the next band is the least at one k-point, among the states within 0.1 eV of the edge.", "The remaining notes are on the crystal's structure and ground state.", "The gap in r²SCAN is typically 20 to 30% too narrow, by our tests."], "caution": "Some of these results are doubtful; see the notes after them.", "structure": {"cell": {"a": 7.967}, "sites": [["Ba", "8c", 0.25, 0.25, 0.25], ["Mg", "4a", 0, 0, 0], ["Se", "4b", 0.5, 0.5, 0.5], ["O", "24e", 0.2701, 0, 0]], "relaxed_in": "r²SCAN", "starting_structure": "a calculated one from the Alexandria database"}, "values": {"electron_mass_mₑ": 0.35, "electron_density_of_states_mass_mₑ": 0.34, "effective_density_of_conduction_states_at_300_K_per_cm3": 5e+18, "conduction_bottom_at": "Γ", "distance_to_the_next_conduction_band_eV": 4.25, "hole_mass_mₑ": 2.2, "hole_density_of_states_mass_mₑ": 7.4, "effective_density_of_valence_states_at_300_K_per_cm3": 5e+20, "valence_top_at": "Γ", "distance_to_the_next_valence_band_eV": 0.0}, "ground_state": {"method": "r²SCAN", "program": "dft", "energy_above_hull_meV_per_atom": 36, "magnetic_order": "none"}, "notes_on_the_results": {"notes": ["Three bands meet at the valence top.", "The gap of these bands, 1.53 eV, is well under HSE06's with spin–orbit coupling, 2.64, so their edges may be other states than the real ones, or have other shapes."], "on_the_method": {"known_error": "These bands' gap is far from HSE06's, which our tests don't cover, and a light band's mass can then be off by a factor of two or more."}}, "run_times": {"this_property": ["r²SCAN single point with band energies, 3 runs (10 atoms, 4×4×4 k-mesh): from 7 s (bands at 18 k-points) to 22 s (bands at 125 k-points) on 4 vCPUs (AMD EPYC), summing to 37 s.", "r²SCAN single point with band energies, 3 runs (10 atoms, 4×4×4 k-mesh): from 7 s to 16 s (both of those: bands at 320 k-points) on 16 vCPUs, summing to 35 s.", "BoltzTraP2, band interpolation and Boltzmann transport (10 atoms, 7 bands, 345 irreducible k-points): 16 s on 4 vCPUs (Intel Xeon).", "Together these used 13 vCPU-minutes."]}}